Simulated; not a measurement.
{"formula": "Gd2OS2", "space_group": "P2_1/c", "property": "band gap and magnetic moments under pressure", "method": {"name": "r²SCAN, from cells of slightly less and more volume with the shape and atoms relaxed, at 0 K", "program": "dft", "known_error": "In our tests of r²SCAN on nine mostly stiff crystals without moments, the gap's dE/d ln V was on average 1.0 eV from the measured one and its dE/dP 7 meV per GPa, though a soft crystal's error per GPa can be many times that, and those tests say nothing of a magnet's slopes."}, "notes": ["The remaining notes are on the crystal's structure and ground state.", "The gap in r²SCAN is typically 20 to 30% too narrow, by our tests.", "r²SCAN can choose the wrong magnetic order, or give one to a crystal that really has none."], "caution": "Some of these results are doubtful; see the notes after them.", "values": {"gap_slope_with_pressure_meV_per_GPa": -9.1, "gap_slope_with_log_volume_eV": 0.84, "least_direct_gap_slope_with_log_volume_eV": 0.77, "log_moment_slope_with_log_volume": 0.01, "hydrostatic_bulk_modulus_GPa": 91.8}, "structure": {"cell": {"a": 8.356, "b": 6.999, "c": 6.928, "beta": 99.21}, "sites": [["Gd", "4e", 0.0777, 0.1406, 0.3178], ["Gd", "4e", 0.3619, 0.5545, 0.2492], ["O", "4e", 0.117, 0.0871, 0.6492], ["S", "4e", 0.1784, 0.6384, 0.5704], ["S", "4e", 0.4227, 0.2237, 0.47]], "relaxed_in": "r²SCAN", "starting_structure": "a measured one from the Crystallography Open Database"}, "ground_state": {"method": "r²SCAN", "program": "dft", "energy_above_hull_meV_per_atom": 4, "band_gap_eV": 2.73, "magnetic_order": "antiferromagnetic", "kind_of_order_is_decided_in_this_method": false}, "notes_on_the_results": {"notes": ["With 2% less and more volume (steps of 0.02 in ln V), and the shape and atoms relaxed, in the same magnetic order, the pressure changes by +1.92 and −1.76 GPa, which is a bulk modulus of 91.8 GPa. Each 1% of volume changes a by 0.41%, b by 0.24% and c by 0.32%, and the angles too.", "The r²SCAN gap changes by −20 meV when squeezed and by +13 meV when stretched, so dE/d ln V is 0.84 eV and dE/dP is −9.1 meV per GPa.", "The least direct gap changes by −19 meV when squeezed and by +12 meV when stretched, so its dE/d ln V is 0.77 eV and its dE/dP is −8.4 meV per GPa. The two sides differ, so that slope is rough.", "The integral of the spin density's size, which is 2.84 μB per atom, changes by −0.03% when squeezed and by +0.03% when stretched, so d ln m/d ln V is 0.01.", "A slope of under 1 eV in the volume is within the method's error, so even its sign is unsure.", "The remaining notes are on the crystal's structure and ground state.", "The magnetic order is undecided, since the lowest states are too close to rank with confidence."]}, "run_times": {"this_property": ["r²SCAN relaxation in a fixed cell, 7 runs (40 atoms, 60 k-points, spin-polarised): from 88 s (3 steps) to 2.5 min (5 steps) on 16 vCPUs (AMD EPYC), summing to 14 min.", "r²SCAN single point with band energies, 3 runs (40 atoms, 60 k-points, spin-polarised): from 70 s (bands at 24 k-points) to 83 s (bands at 38 k-points) on 16 vCPUs (AMD EPYC), summing to 3.8 min.", "Together these used 4.7 vCPU-hours."]}}